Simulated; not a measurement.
{"formula": "BaNiFeF7", "space_group": "Cc", "property": "altermagnetism and spin splitting", "method": {"name": "r²SCAN+U (U = 2.4 eV on Ni and 2.5 eV on Fe)", "program": "dft", "known_error": "Its classing of a given order agreed with a second analysis for all 137 antiferromagnets in our tests, so it is as sure as the calculated order and structure."}, "notes": ["In the calculated order, spins are opposed in all of the Fe–Ni pairs at 3.11 Å and in all of the Ni–Ni pairs at 3.45 Å. The real crystal's pattern can be another.", "The remaining notes are on the crystal's structure and ground state.", "In our tests on five chlorides and bromides, the gap in r²SCAN with a U was up to 1.5 eV too narrow. We have tested no fluoride, whose gap may be several eV too narrow.", "r²SCAN+U can choose the wrong magnetic order, or give one to a crystal that really has none."], "values": {"is_altermagnet": false, "largest_spin_moment_within_a_sphere_μB": 4.02, "best_other_order_less_best_altermagnet_meV_per_magnetic_atom": -0.9}, "structure": {"cell": {"a": 10.822, "b": 9.839, "c": 5.569, "beta": 117.77}, "sites": [["Ba", "4a", 0, 0.1808, 0], ["Ni", "4a", 0.1925, 0.3968, 0.6271], ["Fe", "4a", 0.3164, 0.1139, 0.8651], ["F", "4a", 0.0018, 0.3085, 0.507], ["F", "4a", 0.1271, 0.4415, 0.2412], ["F", "4a", 0.139, 0.0415, 0.7683], ["F", "4a", 0.2581, 0.2796, 0.9809], ["F", "4a", 0.2576, 0.2119, 0.5267], ["F", "4a", 0.3745, 0.0461, 0.2374], ["F", "4a", 0.3807, 0.4586, 0.7348]], "relaxed_in": "r²SCAN+U (U = 2.4 eV on Ni and 2.5 eV on Fe)", "starting_structure": "a calculated one from the Open Quantum Materials Database"}, "ground_state": {"method": "r²SCAN+U", "program": "dft", "energy_above_hull_meV_per_atom": 12, "magnetic_order": "antiferromagnetic"}, "notes_on_the_results": {"notes": ["It isn't an altermagnet, since a translation takes one spin's atoms to the other's, which makes the two spins' bands the same at every k-point. Of the orders that were searched, the best altermagnet lies 0.9 meV per Ni or Fe atom higher. That compares the best order of each sort on the structure and k-points of the search's rougher runs, and so leaves out what each gains by relaxing."]}}